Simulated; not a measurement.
{"formula": "Y2CoFeO6", "space_group": "C2/m", "property": "electric field gradients and quadrupole couplings", "method": {"name": "r²SCAN+U (U = 2.3 eV on Co and 2.5 eV on Fe)", "program": "dft", "known_error": "In our tests on 74 crystals, none a known magnet or with a U, 83 quadrupole couplings lay typically 10% from the measured ones, but small ones can be far off, and in four salts with nearly degenerate d orbitals Fe's Mössbauer splittings were mostly 1.6 to 3 times too large."}, "notes": ["The gradients are for atoms at rest. Vzz is the tensor's principal value of largest size. A coupling is the size of eQVzz/h, for the isotope's tabulated quadrupole moment Q (Stone, IAEA, INDC(NDS)-0833, 2021). A site's number counts its element's sites in the structure's order.", "The gradients are those of the magnetic state, whose order, uneven filling of the orbitals or slight distortion can give a site a gradient or an asymmetry that the structure's symmetry forbids. Where it makes a site's atoms differ, the largest is given. An NQR line leaves out the hyperfine field of that order, which would split it.", "The remaining notes are on the crystal's structure and ground state.", "In our tests on oxides, the gap in r²SCAN with a U missed measured ones by 0.5 eV on average, and was about as often too wide as too narrow.", "r²SCAN+U can choose the wrong magnetic order, or give one to a crystal that really has none."], "values": {"sites": {"Y": {"Vzz_1e21_V_per_m2": -8.86, "asymmetry": 0.59}, "Co": {"Vzz_1e21_V_per_m2": 3.25, "asymmetry": 0.74, "Vzz_axis": "towards a neighbouring O", "isotope": "59Co", "quadrupole_coupling_size_MHz": 33.0, "highest_NQR_line_MHz": 6.66}, "Fe": {"Vzz_1e21_V_per_m2": -1.43, "asymmetry": 0.79}, "O1": {"Vzz_1e21_V_per_m2": 6.56, "asymmetry": 0.18, "isotope": "17O", "quadrupole_coupling_size_MHz": 4.06, "highest_NQR_line_MHz": 1.21}, "O2": {"Vzz_1e21_V_per_m2": 6.06, "asymmetry": 0.05, "isotope": "17O", "quadrupole_coupling_size_MHz": 3.75, "highest_NQR_line_MHz": 1.13}}}, "structure": {"cell": {"a": 9.249, "b": 5.297, "c": 5.357, "beta": 124.52}, "sites": [["Y", "4i", 0.2523, 0, 0.7722], ["Co", "2a", 0, 0, 0], ["Fe", "2d", 0, 0.5, 0.5], ["O", "4i", 0.2452, 0, 0.3504], ["O", "8j", 0.0604, 0.2468, 0.8158]], "relaxed_in": "r²SCAN+U (U = 2.3 eV on Co and 2.5 eV on Fe)", "starting_structure": "a calculated one from the Alexandria database"}, "ground_state": {"method": "r²SCAN+U", "program": "dft", "energy_above_hull_meV_per_atom": 49, "magnetic_order": "ferromagnetic"}, "notes_on_the_results": {"notes": ["By Löwdin's projections, Co's d orbitals hold 7.23 electrons, and dxy + dx²−y² − (dxz + dyz)/2 − dz² is +0.05, with z along the axis of Vzz. These counts move charge from anions to cations, so they compare only between sites with like neighbours, and to about 0.03 electron. A positive imbalance makes Vzz more positive, but uneven p orbitals, which aren't counted, often outweigh it.", "The remaining notes are on the crystal's structure and ground state.", "The crystal's relaxation began in space group R-3 with 10 atoms in the primitive cell, and didn't keep that symmetry.", "Another structure of this formula, one built by analogy with a form of Sm₂CoFeO₆, in space group P2_1/c, lies 33 meV per atom below the crystal."]}, "run_times": {"this_property": ["r²SCAN+U single point with electric field gradients (20 atoms, 192 k-points, spin-polarised): 12 min on 4 vCPUs (Intel Xeon).", "r²SCAN+U single point (20 atoms, 192 k-points, spin-polarised): 15 min on 4 vCPUs (Intel Xeon).", "Together these used 1.8 vCPU-hours."]}}